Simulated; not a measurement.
{"material": "amorphous SiO₂/largely crystalline HfO₂ with an oxide layer of 75% Nb and 25% Mo", "family": "dipole layers between amorphous silica and largely crystalline hafnia", "design": {"dopant": "Mo", "codopant": "Nb", "share": 75}, "added_cations_1e14_per_cm2": {"Mo": 1.81, "Nb": 5.44}, "method": "Learned potentials made this structure. NEP89 quenched the two films, and PET-MAD relaxed them, and then, with every mass set to 25 u, melted the middle of the stack at 5000 K, held it at 3200 K for 4.5 ps, cooled it to 1400 K in 9 ps and then to 100 K, and relaxed it. r²SCAN at 500 eV (PAW, Γ point, dipole correction) then relaxed it for up to 12 steps, towards 0.12 eV/Å. Atoms tagged 0 stayed where the potentials put them, and those tagged 2 moved as one body. The undoped stacks' and crystalline oxides' values were calculated beforehand in the DFT code, with the same PAW files. A threshold shift is the vacuum step of a blank, which is the same stack with a layer of HfO₂, less this stack's.", "check_against_measurements": "This method missed its check: for six elements, differences between mean shifts were 0.32 V off, where 0.25 was allowed and predicting no change gives 0.44. That supports a large change's direction, and not its size. The other quantities are unchecked. No measured shift was compared for Mo. No measured shift was compared for Nb.", "limits": "There is no silicon channel, gate metal or fixed charge, and the layer was put at the interface by hand. The potentials have no explicit long-range electrostatics. PET-MAD's energies favour large dipoles more than r²SCAN's do, so it probably exaggerates differences between layers. The slab's free faces can set its gap. The melt's height is fixed by an assumed volume for each oxide, which the added thickness mostly repeats.", "note": "This is one small glass. Its step scatters from glass to glass by 0.6 to 1.2 V, depending on the layer, so only the mean of many is a prediction. A state's shares are as the DFT code divides it among the atoms, and another division would give other shares.", "zero_of_the_shifts": "The blank only adds HfO₂ to HfO₂, which should shift nothing, yet its vacuum step lies 0.26 ± 0.05 V from that of the stack with no layer, for an unknown cause. So the zero of these shifts is unsure by about that much, and those from the blank were mostly more negative than the measured ones. This layer's mean shift is negative from the blank and positive from the stack with no layer, so the calculation doesn't show which way it moves a threshold.", "threshold_shift_of_all_cells_V": {"mean": -0.178, "standard_error": 0.065, "cells": 124, "mean_from_the_stack_with_no_layer": 0.084}, "r2SCAN": {"vacuum_step_hafnia_less_silica_eV": -0.349, "slab_gap_eV": 2.178, "highest_filled_state_shares": {"O": 0.96, "Si": 0.0, "Hf": 0.04, "Nb": 0.0, "Mo": 0.0}, "lowest_empty_state_shares": {"O": 0.37, "Si": 0.01, "Hf": 0.02, "Nb": 0.08, "Mo": 0.52}, "threshold_shift_V": -0.567, "largest_force_left_eV_per_angstrom": 0.113, "dopants": {"Mo": {"effective_coordination_number": 4.38, "oxygen_bond_angstrom": 1.811, "share_of_its_oxygens_on_Si": 0.11, "share_of_its_oxygens_on_Hf": 0.67}, "Nb": {"effective_coordination_number": 4.51, "oxygen_bond_angstrom": 1.909, "share_of_its_oxygens_on_Si": 0.28, "share_of_its_oxygens_on_Hf": 0.52}}, "Si_O_Si_bridges": 43, "oxygens_on_one_Si": 10, "O_O_bonds": 0}, "structure_from_the_learned_potentials": {"cell_angstrom": [10.5, 10.5, 31.0], "elements": "O O O O O O O O O O Si O O Si O Si O Si Si Si O O Si O Si Si O O O O O O O O O Si Si Si Si O O O O Si Si Si Si O O O O O O Si O Si Si Si O Si Si O O O Si O O O O O O O O O Hf O O Hf O O O O Hf Hf O Hf Hf O O O O O O O Hf Hf Hf O O O Hf O O O O Hf O O O O O Hf Hf O O O O Hf O O O Hf Hf O O Hf Hf O O O Hf O Hf O O Hf Hf O Hf O Hf O O O O O O Nb O O O Nb O O O O O O Nb O O O O Mo O O O Nb O Nb O Nb Mo", "tags": "11111101011001100110110011000111111010000000110010101101010001010100000021221212222211112112111112211221111222121222221121212211222221111121221111111111111111111111111111111", "positions_angstrom": [[1.224, 7.562, 12.243], [3.365, 9.109, 11.822], [9.417, 9.99, 11.198], [1.27, 0.474, 10.433], [10.125, 5.495, 11.607], [1.786, 4.999, 12.873], [4.453, 9.65, 7.194], [0.242, 3.389, 14.321], [8.537, 1.467, 6.745], [8.131, 6.906, 11.168], [2.483, 8.326, 12.941], [7.376, 3.233, 5.432], [0.946, 4.693, 7.434], [3.957, 2.508, 12.62], [5.494, 0.174, 10.97], [6.876, 3.673, 9.356], [5.668, 2.308, 6.957], [6.194, 0.459, 13.522], [1.722, 2.016, 10.67], [7.638, 4.477, 6.473], [7.733, 4.521, 10.444], [6.954, 2.107, 9.855], [7.037, 1.801, 6.217], [3.736, 7.984, 9.253], [1.354, 3.429, 13.185], [10.381, 10.279, 9.951], [4.227, 7.091, 6.846], [0.634, 2.072, 7.025], [2.06, 8.692, 7.327], [8.107, 8.617, 13.074], [6.489, 2.079, 18.418], [4.122, 6.106, 10.968], [7.55, 0.648, 12.643], [9.836, 10.498, 13.754], [0.048, 6.46, 14.287], [10.15, 5.696, 7.458], [7.61, 7.111, 12.697], [1.544, 3.213, 7.763], [5.978, 0.838, 9.604], [6.539, 0.26, 5.84], [0.088, 8.867, 9.16], [5.784, 6.479, 8.822], [7.687, 3.846, 7.971], [4.573, 2.698, 8.083], [4.96, 9.35, 11.699], [4.866, 7.12, 9.973], [0.469, 8.68, 7.578], [9.09, 5.178, 6.332], [5.7, 8.2, 10.841], [5.279, 3.87, 8.998], [8.255, 1.12, 16.982], [10.352, 9.984, 6.802], [3.238, 1.973, 11.265], [8.731, 10.051, 12.638], [9.738, 0.863, 8.932], [0.585, 6.15, 12.784], [5.798, 6.813, 7.215], [8.928, 5.654, 10.487], [4.536, 1.378, 9.039], [9.944, 0.983, 7.332], [3.575, 8.362, 7.664], [4.629, 3.934, 12.294], [6.461, 5.6, 6.386], [2.011, 9.397, 14.072], [6.073, 9.755, 7.057], [5.088, 1.6, 13.291], [9.519, 5.755, 8.951], [6.605, 8.215, 6.905], [3.15, 3.108, 7.422], [6.627, 10.364, 8.472], [1.504, 2.949, 9.351], [10.481, 7.232, 7.06], [4.709, 1.331, 23.75], [1.379, 4.755, 19.742], [1.206, 8.052, 25.14], [1.204, 9.306, 23.557], [4.525, 4.468, 19.994], [6.455, 5.468, 24.04], [2.669, 2.743, 18.667], [1.209, 6.58, 23.752], [6.455, 4.093, 25.51], [8.203, 9.308, 23.557], [9.956, 5.469, 24.04], [4.708, 2.8, 25.142], [5.917, 6.609, 18.837], [1.324, 6.105, 21.286], [3.086, 4.82, 18.393], [1.781, 4.404, 16.776], [8.206, 6.583, 23.75], [8.051, 6.174, 13.916], [3.242, 6.588, 19.367], [1.209, 4.055, 23.56], [4.93, 4.973, 14.633], [6.973, 5.92, 16.467], [4.967, 6.496, 20.669], [4.415, 1.77, 18.623], [9.017, 6.282, 15.62], [2.958, 1.653, 25.568], [2.956, 4.094, 25.518], [1.591, 9.752, 19.196], [8.291, 4.228, 21.367], [9.951, 1.654, 25.567], [2.958, 6.904, 25.568], [6.334, 5.252, 21.842], [4.304, 8.376, 20.57], [4.696, 10.249, 21.139], [10.344, 2.511, 17.879], [6.456, 9.344, 25.515], [8.207, 1.336, 23.742], [4.706, 6.583, 23.748], [2.951, 10.424, 21.994], [9.954, 0.218, 24.041], [5.141, 3.44, 21.585], [6.455, 6.902, 25.567], [9.956, 6.904, 25.566], [4.712, 9.307, 23.555], [4.703, 4.056, 23.559], [2.956, 0.218, 24.04], [4.166, 10.357, 19.122], [9.986, 5.37, 21.898], [1.205, 1.331, 23.757], [0.822, 2.804, 19.636], [4.708, 8.052, 25.14], [9.768, 10.31, 21.874], [2.956, 9.345, 25.509], [8.206, 2.802, 25.136], [8.406, 1.388, 19.035], [4.526, 1.781, 20.69], [8.206, 4.06, 23.554], [6.461, 1.651, 25.565], [8.205, 8.053, 25.141], [9.955, 4.096, 25.511], [6.458, 0.216, 24.039], [6.928, 2.777, 21.335], [7.438, 10.382, 19.783], [1.138, 10.023, 21.235], [8.055, 9.314, 21.332], [1.278, 1.51, 20.894], [1.206, 2.804, 25.144], [9.309, 2.835, 20.276], [2.957, 5.466, 24.045], [9.951, 9.345, 25.512], [6.471, 10.394, 22.017], [3.166, 5.724, 21.937], [1.15, 7.975, 21.026], [3.383, 7.138, 13.593], [6.694, 3.281, 15.813], [3.054, 8.519, 18.745], [9.48, 4.561, 16.329], [6.721, 0.464, 15.036], [8.265, 5.294, 19.591], [10.357, 8.804, 18.327], [2.736, 2.721, 13.68], [9.9, 0.066, 18.926], [5.508, 9.52, 13.21], [9.164, 8.183, 19.793], [4.085, 6.125, 16.881], [3.517, 8.715, 17.108], [0.414, 3.333, 16.28], [8.883, 7.454, 17.414], [10.46, 9.317, 16.395], [1.221, 7.583, 18.171], [6.01, 6.698, 12.769], [6.605, 1.679, 16.459], [0.817, 2.681, 11.849], [4.872, 1.195, 16.701], [1.122, 1.407, 15.758], [7.735, 6.922, 19.048], [4.712, 3.798, 17.445], [0.669, 10.312, 15.049], [6.981, 7.609, 20.813], [4.446, 5.754, 12.819], [5.386, 5.11, 16.331]]}, "structure_after_r2SCAN": {"cell_angstrom": [10.5, 10.5, 31.0], "elements": "O O O O O O O O O O Si O O Si O Si O Si Si Si O O Si O Si Si O O O O O O O O O Si Si Si Si O O O O Si Si Si Si O O O O O O Si O Si Si Si O Si Si O O O Si O O O O O O O O O Hf O O Hf O O O O Hf Hf O Hf Hf O O O O O O O Hf Hf Hf O O O Hf O O O O Hf O O O O O Hf Hf O O O O Hf O O O Hf Hf O O Hf Hf O O O Hf O Hf O O Hf Hf O Hf O Hf O O O O O O Nb O O O Nb O O O O O O Nb O O O O Mo O O O Nb O Nb O Nb Mo", "tags": "11111101011001100110110011000111111010000000110010101101010001010100000021221212222211112112111112211221111222121222221121212211222221111121221111111111111111111111111111111", "positions_angstrom": [[1.266, 7.465, 12.243], [3.381, 9.052, 11.812], [9.51, 10.0, 11.232], [1.326, 0.464, 10.366], [10.157, 5.42, 11.6], [1.832, 4.895, 12.854], [4.453, 9.65, 7.194], [0.39, 3.245, 14.412], [8.537, 1.467, 6.745], [8.183, 6.874, 11.187], [2.523, 8.24, 12.931], [7.376, 3.233, 5.432], [0.946, 4.693, 7.434], [4.036, 2.47, 12.594], [5.495, 0.144, 10.952], [6.876, 3.673, 9.356], [5.668, 2.308, 6.957], [6.249, 0.405, 13.505], [1.762, 2.002, 10.663], [7.638, 4.477, 6.473], [7.745, 4.507, 10.44], [6.952, 2.106, 9.853], [7.037, 1.801, 6.217], [3.736, 7.984, 9.253], [1.43, 3.332, 13.221], [10.413, 10.285, 9.945], [4.227, 7.091, 6.846], [0.634, 2.072, 7.025], [2.06, 8.692, 7.327], [8.111, 8.597, 13.044], [6.843, 1.842, 18.474], [4.164, 6.077, 10.993], [7.59, 0.617, 12.608], [9.835, 10.388, 13.828], [0.144, 6.318, 14.299], [10.15, 5.696, 7.458], [7.682, 7.066, 12.729], [1.544, 3.213, 7.763], [5.978, 0.838, 9.604], [6.539, 0.26, 5.84], [0.088, 8.867, 9.16], [5.784, 6.479, 8.822], [7.687, 3.846, 7.971], [4.573, 2.698, 8.083], [4.972, 9.318, 11.686], [4.859, 7.105, 9.981], [0.469, 8.68, 7.578], [9.09, 5.178, 6.332], [5.72, 8.167, 10.84], [5.279, 3.87, 8.998], [8.51, 0.912, 16.898], [10.352, 9.984, 6.802], [3.283, 1.961, 11.244], [8.771, 10.019, 12.649], [9.738, 0.863, 8.932], [0.638, 6.046, 12.782], [5.798, 6.813, 7.215], [8.957, 5.623, 10.496], [4.536, 1.378, 9.039], [9.944, 0.983, 7.332], [3.575, 8.362, 7.664], [4.724, 3.884, 12.245], [6.461, 5.6, 6.386], [2.05, 9.324, 14.05], [6.073, 9.755, 7.057], [5.166, 1.567, 13.284], [9.519, 5.755, 8.951], [6.605, 8.215, 6.905], [3.15, 3.108, 7.422], [6.627, 10.364, 8.472], [1.504, 2.949, 9.351], [10.481, 7.232, 7.06], [5.181, 1.004, 23.944], [1.784, 4.356, 19.933], [1.679, 7.725, 25.333], [1.676, 8.979, 23.75], [4.931, 4.116, 20.084], [6.928, 5.141, 24.233], [3.011, 2.376, 18.773], [1.681, 6.254, 23.946], [6.927, 3.766, 25.703], [8.675, 8.981, 23.75], [10.429, 5.142, 24.233], [5.181, 2.474, 25.335], [6.384, 6.284, 19.018], [1.797, 5.703, 21.479], [3.435, 4.478, 18.539], [2.049, 4.108, 16.922], [8.678, 6.257, 23.943], [8.163, 6.167, 13.95], [3.599, 6.236, 19.565], [1.682, 3.728, 23.753], [4.946, 4.83, 14.639], [7.136, 5.631, 16.383], [5.38, 6.156, 20.8], [4.776, 1.456, 18.814], [9.149, 6.161, 15.685], [3.431, 1.326, 25.761], [3.428, 3.767, 25.712], [1.846, 9.396, 19.408], [8.729, 3.89, 21.549], [10.424, 1.328, 25.76], [3.431, 6.578, 25.761], [6.752, 4.967, 21.988], [4.724, 8.041, 20.734], [5.129, 9.925, 21.326], [10.537, 2.385, 17.994], [6.928, 9.018, 25.709], [8.679, 1.009, 23.935], [5.179, 6.256, 23.942], [3.406, 10.139, 22.184], [10.426, -0.109, 24.234], [5.532, 3.161, 21.759], [6.928, 6.575, 25.76], [10.429, 6.577, 25.759], [5.185, 8.98, 23.748], [5.176, 3.729, 23.752], [3.428, -0.108, 24.233], [4.455, 10.061, 19.36], [10.448, 5.012, 22.095], [1.678, 1.004, 23.95], [1.176, 2.423, 19.737], [5.18, 7.725, 25.333], [10.248, 9.975, 22.067], [3.429, 9.018, 25.702], [8.679, 2.475, 25.329], [8.777, 1.17, 18.988], [5.0, 1.461, 20.863], [8.679, 3.733, 23.747], [6.933, 1.324, 25.758], [8.678, 7.726, 25.334], [10.427, 3.769, 25.705], [6.931, -0.111, 24.233], [7.317, 2.499, 21.607], [7.97, 10.19, 19.932], [1.605, 9.634, 21.473], [8.513, 9.09, 21.498], [1.622, 1.103, 20.97], [1.679, 2.477, 25.338], [9.661, 2.485, 20.402], [3.43, 5.139, 24.238], [10.424, 9.019, 25.706], [6.921, 10.098, 22.184], [3.654, 5.294, 22.112], [1.711, 7.583, 21.228], [3.443, 7.07, 13.586], [6.804, 3.033, 15.792], [3.394, 8.189, 18.982], [9.713, 4.471, 16.401], [6.822, 0.313, 15.0], [8.752, 5.041, 19.829], [10.718, 8.55, 18.369], [2.84, 2.659, 13.676], [10.274, -0.133, 18.656], [5.52, 9.489, 13.193], [9.644, 7.988, 19.921], [4.37, 5.792, 17.066], [4.016, 8.342, 17.408], [0.6, 3.182, 16.382], [9.118, 7.179, 17.569], [10.67, 8.901, 16.337], [1.609, 7.339, 18.212], [6.084, 6.636, 12.792], [6.826, 1.429, 16.494], [0.866, 2.596, 11.883], [5.178, 0.802, 16.915], [1.161, 1.19, 15.858], [8.177, 6.663, 19.291], [4.958, 3.464, 17.484], [0.691, 10.129, 15.091], [7.443, 7.385, 20.999], [4.528, 5.684, 12.845], [5.58, 4.783, 16.311]]}, "run_times": ["melt and quench of 2 cells with the learned potential PET-MAD, 64 runs (173 atoms): 2,499 to 8,274 s each on 4 vCPUs (AMD EPYC, Intel Xeon).", "r²SCAN relaxation, 127 runs (173 atoms): 129 to 1,338 s each on 16 vCPUs (AMD EPYC, Intel Xeon).", "HSE06 single point, 4 runs (173 atoms): 445 to 1,099 s each on 16 vCPUs (AMD EPYC, Intel Xeon)."]}